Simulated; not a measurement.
{"formula": "Ba3AsS", "space_group": "P2_1/m", "property": "magnetic moments under pressure", "method": {"name": "r²SCAN+rVV10, from cells of slightly less and more volume with the shape and atoms relaxed, at 0 K", "program": "dft", "known_error": "In our tests of r²SCAN on three strongly magnetic metals, the net moment's fall with pressure was within 12% of the measured one in two of them, but three times too small in YFe₂, and in 29 crystals whose d ln m/d ln V was 1 or more, another meta-GGA found no magnetic order in half, and typically differed by a factor of two in the rest."}, "notes": ["The remaining notes are on the crystal's structure and ground state.", "r²SCAN+rVV10 can give a metal moments that are too large, or that the real one lacks, and can choose the wrong order."], "caution": "The crystal's structure or ground state is in some doubt; see the notes after the results.", "structure": {"cell": {"a": 9.51, "b": 4.451, "c": 9.509, "beta": 104.2}, "sites": [["Ba", "2e", 0.0773, 0.25, 0.3318], ["Ba", "2e", 0.2672, 0.25, 0.015], ["Ba", "2e", 0.5949, 0.25, 0.3559], ["As", "2e", 0.6773, 0.25, 0.7181], ["S", "2e", 0.1675, 0.25, 0.6727]], "relaxed_in": "r²SCAN+rVV10", "starting_structure": "a calculated one from the Alexandria database"}, "values": {"log_moment_slope_with_log_volume": 0.4, "hydrostatic_bulk_modulus_GPa": 30.5}, "ground_state": {"method": "r²SCAN+rVV10", "program": "dft", "energy_above_hull_meV_per_atom": 78, "magnetic_order": "ferromagnetic", "kind_of_order_is_decided_in_this_method": false}, "notes_on_the_results": {"notes": ["With 2% less and more volume (steps of 0.02 in ln V), and the shape and atoms relaxed, in the same magnetic order, the pressure changes by +0.63 and −0.59 GPa, which is a bulk modulus of 30.5 GPa. Each 1% of volume changes a by 0.33%, b by 0.27% and c by 0.41%, and the angles too.", "The integral of the spin density's size, which is 0.18 μB per atom, changes by −1.00% when squeezed and by +0.59% when stretched, so d ln m/d ln V is 0.40. The net moment changes by −0.009 and +0.005 μB per formula unit.", "The remaining notes are on the crystal's structure and ground state.", "The magnetic order is undecided, since a rougher run with opposed spins, which are slight within the atomic spheres, ended near or below parallel spins and wasn't followed up."]}, "run_times": {"this_property": ["r²SCAN+rVV10 relaxation in a fixed cell, 7 runs (10 atoms, 252 k-points, spin-polarised): from 34 s (1 step) to 69 s (4 steps) on 16 vCPUs (AMD EPYC), summing to 6.0 min."]}}